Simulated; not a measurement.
{"formula": "C15H12AuNO2", "space_group": "P-1", "property": "Mössbauer parameters", "of": {"nucleus": "197Au"}, "method": {"name": "r²SCAN+rVV10", "program": "dft", "known_error": "Those of linear gold(I) were 11 to 38% too small, and those of square-planar gold(III) up to 1.9 mm/s off, most of all where the measured one is near zero."}, "notes": ["Spin–orbit coupling is left out, which can move the gradients at and beside Au. In our tests it moved some heavy elements' by next to nothing, and Bi's in Bi₂Se₃ by over half.", "The line was fitted to shifts from −1.47 to +2.45 mm/s, so one outside that range may be further off.", "The remaining notes are on the crystal's structure and ground state.", "In a crystal of molecules, the gap in r²SCAN+rVV10 was typically 35 to 45% narrower than by G₀W₀ in our tests."], "values": {"sites": {"Au": {"isomer_shift_mm_per_s": null, "quadrupole_splitting_mm_per_s": -9.86, "Vzz_1e21_V_per_m2": -92.7, "asymmetry": 0.11, "Vzz_axis": "towards a neighbouring C"}}}, "structure": {"cell": {"a": 5.975, "b": 6.816, "c": 15.655, "alpha": 97.02, "beta": 92.99, "gamma": 89.79}, "sites": [["N", "2i", 0.063, 0.2657, 0.3949], ["H", "2i", 0.1179, 0.186, 0.7484], ["H", "2i", 0.0742, 0.7945, 0.3926], ["H", "2i", 0.1347, 0.323, 0.2368], ["H", "2i", 0.1368, 0.7594, 0.8893], ["H", "2i", 0.2185, 0.0746, 0.0041], ["H", "2i", 0.2292, 0.3343, 0.0384], ["H", "2i", 0.3414, 0.8744, 0.5958], ["H", "2i", 0.3489, 0.4516, 0.7344], ["H", "2i", 0.3896, 0.0416, 0.2787], ["H", "2i", 0.4518, 0.2192, 0.9788], ["H", "2i", 0.4612, 0.5763, 0.1257], ["H", "2i", 0.5067, 0.9031, 0.8672], ["Au", "2i", 0.4212, 0.3203, 0.5488], ["C", "2i", 0.029, 0.7385, 0.7556], ["C", "2i", 0.0555, 0.7192, 0.0931], ["C", "2i", 0.0508, 0.7561, 0.2552], ["C", "2i", 0.0903, 0.7718, 0.6737], ["C", "2i", 0.1591, 0.6981, 0.1792], ["C", "2i", 0.1616, 0.7443, 0.3348], ["C", "2i", 0.1806, 0.7851, 0.8252], ["C", "2i", 0.2012, 0.292, 0.4503], ["C", "2i", 0.2725, 0.218, 0.988], ["C", "2i", 0.2997, 0.8489, 0.6602], ["C", "2i", 0.3762, 0.6224, 0.1843], ["C", "2i", 0.3894, 0.864, 0.8126], ["C", "2i", 0.3822, 0.6726, 0.3416], ["C", "2i", 0.4488, 0.8951, 0.7306], ["C", "2i", 0.4829, 0.608, 0.2639], ["O", "2i", 0.1662, 0.2542, 0.9068], ["O", "2i", 0.1605, 0.7146, 0.0281]], "relaxed_in": "r²SCAN+rVV10", "starting_structure": "a measured one from the Crystallography Open Database"}, "ground_state": {"method": "r²SCAN+rVV10", "program": "dft", "energy_above_hull_meV_per_atom": 263, "magnetic_order": "none"}, "notes_on_the_results": {"notes": ["The parameters are for atoms at rest. Velocities are for the γ ray of 77.3 keV. The splitting has the sign of eQVzz, for the ground level's tabulated quadrupole moment Q of +547 mb (Stone, IAEA, INDC(NDS)-0833, 2021).", "At Au the isomer shift comes out as +5.70 mm/s.", "By Löwdin's projections in the DFT code, Au's d orbitals hold 9.48 electrons, and dxy + dx²−y² − (dxz + dyz)/2 − dz² is +0.39, with z along the axis of Vzz. These counts move charge from anions to cations, so they compare only between sites with like neighbours, and to about 0.03 electron. A positive imbalance makes Vzz more positive, but uneven p orbitals, which aren't counted, often outweigh it.", "The isomer shift is against a source in Pt, from the density at the nucleus by a straight line that is fitted to the measured shifts of 12 sites. It misses those by nearly a fifth of their range, so the shift isn't given as a value.", "The remaining notes are on the crystal's structure and ground state.", "Its volume ends 6% smaller than in the measured structure from which it began. The calculation leaves out thermal and zero-point expansion."]}, "run_times": {"this_property": ["r²SCAN+rVV10 single point with electric field gradients (62 atoms, 60 k-points): 2.6 min on 4 vCPUs (Intel Xeon).", "r²SCAN+rVV10 single point (62 atoms, 60 k-points): 31 s on 16 vCPUs (AMD EPYC).", "Together these used 19 vCPU-minutes."]}}